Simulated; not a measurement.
{"formula": "Rb3Ac2BiS6", "space_group": "C2/m", "property": "point defect", "of": {"defect": "N on S's site", "site": ["S", "8j", 0.2295, 0.3391, 0.7059]}, "method": {"name": "DD-RSH-CAM supercell at one k-point, with the atoms held where r²SCAN+rVV10 left them after a search in PBEsol, and corrected for its size", "program": "VASP 6.6.1, with our DFT code for the band gap and the permittivities, and pydefect 0.10.1 for the correction", "known_error": "Four deep acceptors' levels were 0.4 to 1.2 eV deeper than measured."}, "notes": ["Charges from +3 to −1 were calculated, in a supercell of 48 atoms whose images lie 11.8 Å apart. There, at one mean-value k-point, away from Γ, VASP relaxed 21 defect structures with PBEsol, and then, with r²SCAN+rVV10, the best at each charge that the defect held. A relaxation stops, often at its first step in the second functional, once it is predicted to gain under 4 meV more in the first or 8 meV in the second, and that gain is counted. One that runs out of steps may have up to 50 meV left. The size correction (after Kumagai and Oba) uses a static permittivity of 9 to 22 by axis. Of two sites it is on the one that is lowest at a charge of −1, by 0.01 eV in PBEsol. Its other charges were started only there, and on another site its levels may differ.", "VASP then ran DD-RSH-CAM on six of the defect's structures and on the perfect cell, with the atoms held. Those are the states that were stable in r²SCAN or might become so, and the hybrid hasn't tested any other charge. The valence-band top is the perfect cell's highest level, moved by r²SCAN's step from its k-point to the true top, and the gap of 4.3 eV is DD-RSH-CAM's by our DFT code. These values leave out spin–orbit coupling, which narrows the ground state's gap by 0.53 eV. DD-RSH-CAM's share of exact exchange falls from 100% at short range to 21% at long range, which is the inverse of the crystal's electronic permittivity, and is half way between at 0.4 Å.", "The remaining notes are on the crystal's structure and ground state.", "Without spin–orbit coupling, the gap in r²SCAN+rVV10 of a compound of Pb, Bi or Po can be far wider than the real one, as it is in PbTe and Bi₂Te₃.", "With spin–orbit coupling a gap in r²SCAN+rVV10 is usually too narrow, so it needn't be nearer the real one than the gap without."], "caution": "Some of these results are doubtful; see the notes after them.", "values": {"host_band_gap_eV": 4.34, "stable_charges": null, "transition_levels": [{"charges": "+3/+2", "above_valence_band_eV": 1.06, "below_conduction_band_eV": 3.27}, {"charges": "+2/-1", "above_valence_band_eV": null, "below_conduction_band_eV": null}]}, "structure": {"cell": {"a": 7.508, "b": 13.004, "c": 8.04, "beta": 108.14}, "sites": [["Rb", "2a", 0, 0, 0], ["Rb", "4g", 0, 0.3337, 0], ["Bi", "2d", 0, 0.5, 0.5], ["Ac", "4h", 0, 0.1667, 0.5], ["S", "4i", 0.2467, 0, 0.7055], ["S", "8j", 0.2295, 0.3391, 0.7059]], "relaxed_in": "r²SCAN+rVV10", "starting_structure": "a calculated one from the Alexandria database"}, "ground_state": {"method": "r²SCAN+rVV10", "program": "our DFT code", "energy_above_hull_meV_per_atom": 3, "magnetic_order": "none"}, "notes_on_the_results": {"notes": ["The study in r²SCAN has these doubts. The closed shell at a charge of +1 came out unstable beside a stable open one, from whose structure it wasn't started. So a lower form or spin of it may have been missed, and its energy and levels aren't settled. By this method a hole also traps itself in the perfect crystal, by 0.32 eV, so no more than the rest of its depth binds it to the defect. The hybrid ran only on its structures, so a level beside a charge of +1 isn't settled here either.", "As the Fermi level rises through the gap, the defect's charge seems to go from +3 to +2, then −1. (+3/+2) lies 1.06 eV above the valence-band top and 3.27 eV below the conduction-band bottom. (+2/−1) isn't settled, and came out 1.44 eV above the valence-band top and 2.89 eV below the conduction-band bottom. It takes more than one electron at once (negative U), and there the charge +1 lies 0.33 eV higher and 0 lies 0.11 eV higher.", "Counting from the valence-band top, the study from r²SCAN+rVV10's energies, in HSE06's gap of 3.8 eV, has (+3/+2) at 0.57 eV; (+2/0) at 0.85 eV; (0/−1) at 0.93 eV. That puts (+3/+2) 3.18 eV, (+2/0) 2.91 eV and (0/−1) 2.82 eV below HSE06's conduction-band bottom. That study's energy at a charge of 0 isn't plain r²SCAN's, whose self-interaction tends to spread a carrier. The trapped hole's energy is taken from its orbital, as calculated in the same structure without that carrier. Not all of that study's levels are settled.", "At a charge of −1, it has 1 Bi at 2.18 Å and 2 Ac at 2.51 Å, where S had 1 Bi at 2.88 Å, 2 Ac at 2.99 Å and 3 Rb at 3.33 to 3.43 Å (of which 3 Rb are now 3.68 to 3.81 Å away), and lies 0.6 Å off the site. At a charge of +2, with one unpaired electron and 71% of the atoms' spin on one N, it has 1 S at 1.69 Å, 1 Bi at 2.38 Å and 1 Ac at 2.58 Å, where S had 1 Bi at 2.88 Å, 2 Ac at 2.99 Å and 3 Rb at 3.33 to 3.43 Å (of which 3 Rb are now 4.60 to 5.90 Å away and 1 Ac is now 4.27 Å away), and lies 2.7 Å off the site. At a charge of +3, with two unpaired electrons and 65% of the atoms' spin on one N, it has 1 S at 1.61 Å, 1 Bi at 2.57 Å and 1 Ac at 2.66 Å, where S had 1 Bi at 2.88 Å, 2 Ac at 2.99 Å and 3 Rb at 3.33 to 3.43 Å (of which 3 Rb are now 4.74 to 5.97 Å away and 1 Ac is now 4.24 Å away), and lies 2.8 Å off the site.", "At a charge of +3, DD-RSH-CAM leaves a force of 1.6 eV/Å, net of any in the perfect cell, on an atom, so that state might gain up to some tenths of an eV by relaxing. With self-interaction taken out, the study in r²SCAN traps a hole 0.93 eV from the valence-band top, at a charge of 0. Methods can differ by half an eV or more on such a carrier, even on one structure.", "Each charge's spin was chosen at a k-point that splits degenerate levels, and in PBEsol unless another came close there, so a higher one may be the true one. At a charge of +2 and +3 it has moved so far that it is really an interstitial beside a vacancy. Only the nearest neighbours are listed, so longer bonds may be left out."]}, "run_times": {"this_property": ["Our DFT code, r²SCAN DFPT permittivity and Born charges with their ground state (12 atoms, 3×3×3 k-mesh, 4×4×4 k-mesh for the field's response in a reduced basis, 384-point k-mesh for the sum of the electric susceptibility): 98 s on 16 vCPUs (AMD EPYC).", "Our DFT code, RPA@r²SCAN dielectric matrix at one q-point with its ground state (12 atoms, 1 k-point, 1,556 empty bands, 150 eV screening cutoff): 16 s on 16 vCPUs (AMD EPYC).", "Our DFT code, DD-RSH-CAM single point (12 atoms, 18 k-points): 96 s on 16 vCPUs (Intel Xeon).", "Our DFT code, DD-RSH-CAM's screened stand-in single point with band energies (12 atoms, 18 k-points, bands at 6 k-points): 5.1 min on 16 vCPUs (Intel Xeon).", "Our DFT code, r²SCAN single point, 2 runs (12 atoms): 9 s (3×3×3 k-mesh) and 23 s (5×5×5 k-mesh) on 4 vCPUs (AMD EPYC).", "Our DFT code, r²SCAN single point with band energies, 3 runs (12 atoms, 3×3×3 k-mesh): from 13 s (bands at 75 k-points) to 14 s (bands at 78 k-points) on 16 vCPUs (AMD EPYC), summing to 40 s.", "Our DFT code, r²SCAN single point with band energies (12 atoms, 63 k-points, bands at 4 k-points): 28 s on 4 vCPUs (AMD EPYC).", "Our DFT code, HSE06 single point with band energies (12 atoms, 18 k-points, bands at 6 k-points): 3.9 min on 16 vCPUs (AMD EPYC).", "Our DFT code, r²SCAN DFPT Γ-point phonons, permittivity and Born charges with their ground state (12 atoms, 3×3×3 k-mesh, 4×4×4 k-mesh for the field's response in a reduced basis, 384-point k-mesh for the sum of the electric susceptibility): 3.8 min on 16 vCPUs (AMD EPYC).", "pydefect, finite-size charge corrections, 33 runs: 2 to 3 s each on 4 vCPUs (AMD EPYC), summing to 71 s.", "Its runs, timed or not, include those on the perfect crystal, and the semilocal search for the defect's structures."]}}